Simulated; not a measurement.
{"material": "amorphous In₇₅Sn₂₅ oxide", "family": "amorphous oxide semiconductors", "design": {"base": "In", "second": "Sn", "second_percent": 25, "third": null, "third_percent": 0, "fourth": null, "fourth_percent": 0}, "nominal_atomic_percent": {"In": 28.57, "O": 61.9, "Sn": 9.52}, "method": "One cell of this glass, which learned potentials quenched from the melt and DFT then relaxed. One cell's values scatter about the glass's. Springs kept the hot anions from pairing. So fast a quench leaves more disorder than a real glass has, and the composition may really crystallise or unmix. VASP then calculated the cells in r²SCAN+rVV10 at one k-point, without spin. A cell counts as relaxed if no force is over 0.15 eV/Å. A learned potential proposes how the ions follow a strain or a field, and directions in which it slides are pinned. That can leave one cell's modulus a fifth too high. The moduli are Voigt's averages, an upper bound. Neighbours are counted within 1.32 times the cation's usual distance to its three nearest anions, and their means are over the cations. The mean bond length averages each kind of bond's median. The formation energy is from the elements' crystals and molecules, whose runs had their own cutoff and k-meshes, with no correction. The electrons' responses are plain r²SCAN's. The spectrum is of independent electrons on a finer mesh, with the empty bands raised by HSE06's shift. Tauc's line is fitted where α is 30,000 to 200,000 per cm, and no gap is given where it ends well below the cells' lowest transitions. The index is at 633 nm, from ε∞ in a finite field, with that spectrum's dispersion.", "check_against_measurements": {"summary": "Against measurements on dense films and bulk glasses of oxides and oxynitrides, this method's mean error, and its root-mean-square error in a change, were: density 1% low and 5% (45 cases); Young's modulus 18% low and 21% (29 cases); index 1% high and 3% (34 cases); dielectric constant κ 3% low and 37% (76 cases); Tauc gap 13% low and 23% (31 cases, and 1 with no value). Over amorphous materials of all sorts, they were 1% high and 2% for 50 bond lengths, and 1% high and 13% for 53 coordination numbers. No formation energy or thermal conductivity was compared.", "properties": {"density": {"bar": "met", "least_change_taken_as_resolved": "12%"}, "Young's modulus": {"bar": "missed, with an error in a change of 21% (23% among films), against a bar of 11% and 64% for predicting no change", "least_change_taken_as_resolved": "26%"}, "refractive index": {"bar": "missed, with an error in a change of 4.1% among films, against a bar of 3.5% and 19% for predicting no change", "least_change_taken_as_resolved": "7%"}, "dielectric constant κ": {"bar": "missed, with an error in a change of 37% (45% among films), against a bar of 15% and 90% for predicting no change", "least_change_taken_as_resolved": "57%"}, "mean bond length": {"bar": "missed, with an error in a change of 2.7% among films, against a bar of 2% and 22% for predicting no change", "least_change_taken_as_resolved": "4%"}, "mean coordination number": {"bar": "missed, with an error in a change of 13% (15% among films), against a bar of 10% and 69% for predicting no change", "least_change_taken_as_resolved": "17%"}}}, "atoms_in_the_cell": {"In": 28, "O": 62, "Sn": 10}, "density_g_per_cm3": 6.617, "youngs_modulus_gpa": 105.853, "mean_coordination": 5.553, "mean_bond_length_angstrom": 2.125, "formation_energy_ev_per_atom": -1.753, "bulk_modulus_gpa": 109.958, "shear_modulus_gpa": 39.51, "failures": [], "structure_from_the_learned_potential": {"cubic_cell_side_angstrom": 11.077, "positions_angstrom": {"In": [[9.674, 9.458, 6.123], [6.836, 9.49, 10.762], [4.115, 10.728, 8.487], [4.393, 7.054, 10.303], [6.922, 3.792, 6.706], [6.501, 2.172, 2.863], [9.611, 1.962, 7.097], [1.416, 7.265, 5.421], [7.434, 7.078, 5.007], [4.071, 7.327, 7.097], [7.479, 7.82, 8.102], [9.087, 4.685, 1.961], [1.853, 2.163, 6.194], [4.363, 3.685, 8.681], [8.014, 4.395, 9.819], [0.334, 10.522, 1.795], [7.048, 11.056, 6.089], [3.708, 10.282, 5.253], [0.376, 4.417, 4.36], [6.946, 6.865, 1.665], [7.697, 10.159, 2.993], [4.106, 10.426, 1.334], [2.175, 1.774, 2.964], [1.711, 7.434, 0.806], [9.311, 10.421, 9.273], [9.535, 1.712, 3.871], [9.522, 5.54, 7.026], [9.031, 1.628, 0.259]], "O": [[9.601, 9.412, 2.304], [2.546, 10.184, 7.052], [2.315, 0.234, 1.573], [1.142, 8.645, 2.341], [4.971, 3.671, 6.037], [8.189, 3.337, 3.272], [8.025, 5.135, 5.602], [8.821, 6.293, 8.936], [4.982, 10.588, 10.478], [0.222, 1.071, 3.063], [1.472, 2.839, 10.246], [2.109, 10.839, 9.597], [10.648, 2.815, 5.35], [3.718, 8.188, 1.095], [8.243, 5.834, 0.408], [10.791, 6.557, 1.084], [8.437, 0.923, 2.171], [6.059, 7.214, 6.695], [0.583, 1.382, 7.535], [6.629, 8.934, 1.638], [9.845, 3.635, 0.109], [7.574, 0.28, 10.4], [11.023, 8.63, 4.817], [5.279, 5.896, 0.747], [5.918, 6.888, 3.53], [8.703, 6.633, 3.092], [5.392, 1.09, 1.462], [0.726, 8.226, 10.193], [0.609, 6.326, 3.756], [9.308, 0.378, 5.551], [3.617, 5.779, 8.761], [4.412, 9.718, 3.287], [2.346, 3.38, 1.709], [3.419, 5.851, 3.082], [7.286, 2.853, 0.023], [7.991, 9.865, 7.699], [8.855, 8.665, 10.293], [3.616, 8.525, 8.89], [2.44, 5.54, 0.362], [10.7, 0.219, 11.065], [0.404, 5.339, 6.432], [6.564, 0.534, 4.114], [2.483, 3.528, 7.714], [10.775, 9.666, 7.967], [0.372, 5.462, 9.62], [3.044, 5.79, 6.001], [8.98, 3.799, 7.972], [2.238, 3.484, 4.535], [10.976, 3.986, 2.377], [9.737, 1.393, 9.163], [6.296, 4.474, 8.594], [2.851, 0.997, 4.794], [3.337, 8.167, 5.064], [4.526, 3.304, 10.81], [1.636, 7.389, 7.511], [5.202, 10.335, 6.7], [8.965, 7.493, 6.555], [7.802, 9.187, 4.834], [4.939, 1.611, 8.771], [6.247, 7.797, 9.779], [7.512, 1.85, 6.825], [4.927, 3.648, 3.005]], "Sn": [[1.696, 5.356, 8.05], [3.954, 4.567, 4.633], [1.555, 9.164, 8.525], [10.453, 7.753, 3.012], [4.147, 7.745, 3.18], [3.991, 4.447, 1.328], [0.723, 1.213, 9.548], [10.072, 7.027, 10.328], [0.796, 4.162, 0.458], [5.76, 1.593, 10.624]]}}, "structure_relaxed_by_dft": {"cubic_cell_side_angstrom": 11.062, "positions_angstrom": {"In": [[9.652, 9.442, 6.116], [6.812, 9.48, 10.72], [4.098, 10.724, 8.474], [4.378, 7.031, 10.289], [6.917, 3.779, 6.696], [6.497, 2.173, 2.858], [9.6, 1.953, 7.094], [1.415, 7.265, 5.414], [7.425, 7.059, 4.987], [4.073, 7.33, 7.087], [7.467, 7.794, 8.083], [9.076, 4.684, 1.965], [1.838, 2.151, 6.179], [4.36, 3.683, 8.64], [8.02, 4.381, 9.804], [0.346, 10.506, 1.797], [7.03, 11.036, 6.083], [3.712, 10.269, 5.237], [0.386, 4.406, 4.353], [6.935, 6.868, 1.655], [7.675, 10.147, 2.985], [4.111, 10.408, 1.327], [2.194, 1.774, 2.96], [1.706, 7.43, 0.807], [9.297, 10.405, 9.272], [9.534, 1.706, 3.867], [9.516, 5.529, 7.005], [9.02, 1.628, 0.267]], "O": [[9.589, 9.407, 2.302], [2.532, 10.165, 7.03], [2.321, 0.232, 1.568], [1.155, 8.634, 2.355], [4.955, 3.667, 6.054], [8.188, 3.334, 3.274], [8.013, 5.118, 5.581], [8.819, 6.287, 8.918], [4.968, 10.578, 10.454], [0.233, 1.078, 3.052], [1.463, 2.845, 10.215], [2.11, 10.825, 9.585], [10.657, 2.794, 5.351], [3.716, 8.176, 1.084], [8.24, 5.837, 0.401], [10.772, 6.561, 1.098], [8.42, 0.923, 2.171], [6.055, 7.173, 6.674], [0.582, 1.37, 7.533], [6.607, 8.934, 1.62], [9.833, 3.632, 0.106], [7.555, 0.294, 10.391], [11.005, 8.625, 4.812], [5.285, 5.885, 0.748], [5.903, 6.878, 3.521], [8.683, 6.632, 3.09], [5.379, 1.097, 1.46], [0.713, 8.22, 10.183], [0.599, 6.318, 3.754], [9.291, 0.375, 5.543], [3.611, 5.765, 8.746], [4.428, 9.708, 3.279], [2.347, 3.368, 1.692], [3.41, 5.842, 3.07], [7.271, 2.861, 0.042], [7.968, 9.844, 7.705], [8.84, 8.658, 10.308], [3.603, 8.512, 8.881], [2.443, 5.541, 0.356], [10.693, 0.216, 11.057], [0.411, 5.312, 6.422], [6.542, 0.539, 4.115], [2.469, 3.517, 7.696], [10.752, 9.647, 7.96], [0.37, 5.457, 9.625], [3.044, 5.795, 5.991], [8.986, 3.791, 7.962], [2.249, 3.483, 4.526], [10.967, 3.981, 2.371], [9.712, 1.398, 9.162], [6.3, 4.462, 8.588], [2.861, 0.996, 4.788], [3.333, 8.162, 5.051], [4.511, 3.304, 10.784], [1.602, 7.372, 7.51], [5.194, 10.304, 6.702], [8.954, 7.478, 6.535], [7.778, 9.171, 4.824], [4.934, 1.612, 8.748], [6.224, 7.778, 9.75], [7.497, 1.837, 6.833], [4.926, 3.645, 3.012]], "Sn": [[1.688, 5.343, 8.049], [3.954, 4.571, 4.635], [1.551, 9.147, 8.513], [10.437, 7.748, 3.011], [4.133, 7.737, 3.169], [3.992, 4.441, 1.327], [0.72, 1.208, 9.538], [10.046, 7.019, 10.329], [0.802, 4.16, 0.458], [5.749, 1.603, 10.607]]}}, "run_times": ["melt and quench on the learned potential PET-MAD-S 1.6 (with VASP's single points, to correct its pressure), 6 runs (97 to 100 atoms): 2,740 to 5,584 s each on 16 vCPUs (AMD EPYC).", "r²SCAN+rVV10 relaxation in VASP, 6 runs (97 to 100 atoms): 399 to 4,395 s each on 16 vCPUs (AMD EPYC, Intel Xeon).", "r²SCAN response to a field in VASP, 4 runs (97 to 100 atoms): 1,731 to 3,404 s each on 16 vCPUs (AMD EPYC).", "r²SCAN+rVV10 force constants in VASP, 4 runs (97 to 100 atoms): 808 to 1,463 s each on 16 vCPUs (AMD EPYC).", "r²SCAN+rVV10 elastic constants in VASP, 6 runs (97 to 100 atoms): 1,366 to 2,434 s each on 16 vCPUs (AMD EPYC, Intel Xeon).", "HSE06 levels in VASP, 4 runs (97 to 100 atoms): 196 to 709 s each on 16 vCPUs (AMD EPYC, Intel Xeon).", "r²SCAN optical spectrum in VASP, 4 runs (97 to 100 atoms): 1,379 to 2,149 s each on 16 vCPUs (AMD EPYC, Intel Xeon)."]}